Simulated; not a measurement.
{"material": "amorphous Ga₀.₇La₀.₃O₁.₅ on GaN", "family": "amorphous insulators on GaN and silicon carbide", "design": {"channel": "GaN", "host": "Ga", "guest": "La", "share": 0.3, "nitrogen": 0}, "what": "one periodic stack of amorphous Ga₀.₇La₀.₃O₁.₅ and GaN(0001), with two interfaces", "formula": "Ga152La14H18N120O78", "method": "Quenched from the melt with the learned potential PET-MAD, and partly relaxed in r²SCAN with the channel's inner planes held. The barriers use this stack's line-up, HSE06 edges for the channel, and dielectric-dependent PBE0 edges for the vibrating glass. The channel is two mirrored halves, whose backs are capped with hydrogen and face each other across a gap.", "check_against_measurements": {"summary": "Barriers for holes were compared with 18 photoemission values from three groups, mostly of simple oxides on GaN. A change of insulator within one group's values was 0.63 eV off, against 1.03 eV for predicting no change, but among the metal oxides alone it was hardly better than predicting no change. Barriers for electrons failed the same check (1.6 eV off, no better than no change), and oxynitrides, the interface's own dipole and the other properties are unchecked.", "properties": {"barrier for holes": {"bar": "missed, with an error in a change of 0.63 eV, where 0.5 was allowed and predicting no change gives 1.03", "least_change_taken_as_resolved": "0.65 eV"}}, "failed": {"barrier for electrons": "an error in a change of 1.63 eV, against a bar of 0.50 and 1.60 for predicting no change"}}, "known_limit": "Against 12 measured cases on GaN and SiC, ten of this method's conduction edges were within about 0.8 eV, as often high as low. MgO's was about 3 eV too low, and that of an oxide of Al and Ti 1.5 eV too high. So a change in the barrier for electrons between insulators was no better than predicting none.", "caveats": ["By our own rule, a cell is partly crystallised if its cations' strongest Bragg peak is over half a perfect crystal's. Glassy ones have 0.15 to 0.4 of it, and some lie between.", "The hybrid's gaps of these glasses can miss those of real films by about 2 eV either way. Silica's is 9.9 eV against a measured 8.9 (Afanas'ev and Stesmans, 2000), and MgO's barriers on GaN are 2.3 eV for holes and 0.1 for electrons, against a measured 1.2 and 2.8 (Supardan and colleagues, 2019)."], "against_photoemission": "This very pair wasn't compared. In the check's Ga₂O₃ on GaN, the insulator's conduction edge over the channel's valence edge is 0.38 eV below one group's measured value, and the barrier for holes is within 0.1 eV of one group's measured value. This design may miss by another amount.", "quench_ps": 14.1, "partly_crystallised": false, "strongest_bragg_peak_of_the_cations": 0.179, "barriers_ev": {"electrons": 0.693, "holes": 1.218}, "r2scan_gap_at_one_k_point_ev": 2.39, "largest_force_left_ev_angstrom": 0.098, "structure_from_learned_potential": {"lattice_angstrom": [[9.567, 5.524, 0.0], [-9.567, 5.524, 0.0], [0.0, 0.0, 47.031]], "sites_fractional": [["Ga", 0.9966, 0.4978, 0.5954], ["Ga", 0.1688, 0.8339, 0.5942], ["Ga", 0.0053, 0.0023, 0.5967], ["Ga", 0.1741, 0.3359, 0.5975], ["Ga", 0.3288, 0.6637, 0.5968], ["Ga", 0.3418, 0.1689, 0.5978], ["Ga", 0.5066, 0.4997, 0.5947], ["Ga", 0.6711, 0.8326, 0.5966], ["Ga", 0.5025, 0.9968, 0.5968], ["Ga", 0.6704, 0.3319, 0.5946], ["Ga", 0.8346, 0.666, 0.5961], ["Ga", 0.835, 0.1633, 0.5953], ["N", 0.1646, 0.6643, 0.5822], ["N", 0.3381, 0.0011, 0.5832], ["N", 0.1743, 0.1706, 0.584], ["N", 0.3377, 0.5021, 0.5835], ["N", 0.4998, 0.8283, 0.5835], ["N", 0.5038, 0.3323, 0.5819], ["N", 0.6696, 0.6678, 0.5824], ["N", 0.8377, 0.9988, 0.5826], ["N", 0.6668, 0.1624, 0.5823], ["N", 0.8339, 0.5001, 0.5818], ["N", 0.0027, 0.8344, 0.5822], ["N", 0.0048, 0.3319, 0.5834], ["Ga", 0.1664, 0.6662, 0.5409], ["Ga", 0.3345, 0.0009, 0.5415], ["Ga", 0.1679, 0.1674, 0.542], ["Ga", 0.3337, 0.5003, 0.5415], ["Ga", 0.5, 0.8325, 0.5417], ["Ga", 0.5001, 0.3327, 0.5409], ["Ga", 0.6673, 0.6672, 0.5411], ["Ga", 0.8341, 0.9996, 0.5413], ["Ga", 0.6663, 0.1658, 0.5411], ["Ga", 0.8335, 0.5004, 0.5408], ["Ga", 1.0, 0.8335, 0.5412], ["Ga", 0.001, 0.333, 0.5416], ["N", 0.0, 0.5, 0.5277], ["N", 0.1667, 0.8333, 0.5277], ["N", 0.0, 0.0, 0.5277], ["N", 0.1667, 0.3333, 0.5277], ["N", 0.3333, 0.6667, 0.5277], ["N", 0.3333, 0.1667, 0.5277], ["N", 0.5, 0.5, 0.5277], ["N", 0.6667, 0.8333, 0.5277], ["N", 0.5, 0.0, 0.5277], ["N", 0.6667, 0.3333, 0.5277], ["N", 0.8333, 0.6667, 0.5277], ["N", 0.8333, 0.1667, 0.5277], ["Ga", 0.0, 0.5, 0.4861], ["Ga", 0.1667, 0.8333, 0.4861], ["Ga", 0.0, 0.0, 0.4861], ["Ga", 0.1667, 0.3333, 0.4861], ["Ga", 0.3333, 0.6667, 0.4861], ["Ga", 0.3333, 0.1667, 0.4861], ["Ga", 0.5, 0.5, 0.4861], ["Ga", 0.6667, 0.8333, 0.4861], ["Ga", 0.5, 0.0, 0.4861], ["Ga", 0.6667, 0.3333, 0.4861], ["Ga", 0.8333, 0.6667, 0.4861], ["Ga", 0.8333, 0.1667, 0.4861], ["N", 0.1667, 0.6667, 0.4725], ["N", 0.3333, 1.0, 0.4725], ["N", 0.1667, 0.1667, 0.4725], ["N", 0.3333, 0.5, 0.4725], ["N", 0.5, 0.8333, 0.4725], ["N", 0.5, 0.3333, 0.4725], ["N", 0.6667, 0.6667, 0.4725], ["N", 0.8333, 1.0, 0.4725], ["N", 0.6667, 0.1667, 0.4725], ["N", 0.8333, 0.5, 0.4725], ["N", 0.0, 0.8333, 0.4725], ["N", 1.0, 0.3333, 0.4725], ["Ga", 0.1667, 0.6667, 0.4309], ["Ga", 0.3333, 1.0, 0.4309], ["Ga", 0.1667, 0.1667, 0.4309], ["Ga", 0.3333, 0.5, 0.4309], ["Ga", 0.5, 0.8333, 0.4309], ["Ga", 0.5, 0.3333, 0.4309], ["Ga", 0.6667, 0.6667, 0.4309], ["Ga", 0.8333, 1.0, 0.4309], ["Ga", 0.6667, 0.1667, 0.4309], ["Ga", 0.8333, 0.5, 0.4309], ["Ga", 0.0, 0.8333, 0.4309], ["Ga", 1.0, 0.3333, 0.4309], ["N", 0.0, 0.5, 0.4173], ["N", 0.1667, 0.8333, 0.4173], ["N", 0.0, 0.0, 0.4173], ["N", 0.1667, 0.3333, 0.4173], ["N", 0.3333, 0.6667, 0.4173], ["N", 0.3333, 0.1667, 0.4173], ["N", 0.5, 0.5, 0.4173], ["N", 0.6667, 0.8333, 0.4173], ["N", 0.5, 0.0, 0.4173], ["N", 0.6667, 0.3333, 0.4173], ["N", 0.8333, 0.6667, 0.4173], ["N", 0.8333, 0.1667, 0.4173], ["Ga", 0.0, 0.5, 0.3757], ["Ga", 0.1667, 0.8333, 0.3757], ["Ga", 0.0, 0.0, 0.3757], ["Ga", 0.1667, 0.3333, 0.3757], ["Ga", 0.3333, 0.6667, 0.3757], ["Ga", 0.3333, 0.1667, 0.3757], ["Ga", 0.5, 0.5, 0.3757], ["Ga", 0.6667, 0.8333, 0.3757], ["Ga", 0.5, 0.0, 0.3757], ["Ga", 0.6667, 0.3333, 0.3757], ["Ga", 0.8333, 0.6667, 0.3757], ["Ga", 0.8333, 0.1667, 0.3757], ["N", 0.1667, 0.6667, 0.3621], ["N", 0.3333, 1.0, 0.3621], ["N", 0.1667, 0.1667, 0.3621], ["N", 0.3333, 0.5, 0.3621], ["N", 0.5, 0.8333, 0.3621], ["N", 0.5, 0.3333, 0.3621], ["N", 0.6667, 0.6667, 0.3621], ["N", 0.8333, 1.0, 0.3621], ["N", 0.6667, 0.1667, 0.3621], ["N", 0.8333, 0.5, 0.3621], ["N", 0.0, 0.8333, 0.3621], ["N", 1.0, 0.3333, 0.3621], ["H", 0.3333, 1.0, 0.3404], ["H", 0.1667, 0.1667, 0.3404], ["H", 0.3333, 0.5, 0.3404], ["H", 0.5, 0.8333, 0.3404], ["H", 0.6667, 0.6667, 0.3404], ["H", 0.6667, 0.1667, 0.3404], ["H", 0.8333, 0.5, 0.3404], ["H", 0.0, 0.8333, 0.3404], ["H", 1.0, 0.3333, 0.3404], ["Ga", 0.99, 0.4931, 0.0001], ["Ga", 0.1586, 0.825, 0.0005], ["Ga", 0.999, 0.9933, 0.0009], ["Ga", 0.1521, 0.3247, 0.0011], ["Ga", 0.3272, 0.662, 0.0001], ["Ga", 0.3312, 0.1689, 0.9998], ["Ga", 0.495, 0.4985, 0.0007], ["Ga", 0.6681, 0.8366, 0.9971], ["Ga", 0.4897, 0.9924, 0.0007], ["Ga", 0.6609, 0.3308, 0.003], ["Ga", 0.8217, 0.6553, 0.9997], ["Ga", 0.8242, 0.1651, 0.0024], ["N", 0.1614, 0.6622, 0.0139], ["N", 0.3233, 0.9963, 0.0127], ["N", 0.1626, 0.1617, 0.0141], ["N", 0.3244, 0.4939, 0.0133], ["N", 0.4972, 0.829, 0.0127], ["N", 0.4944, 0.3327, 0.0147], ["N", 0.6612, 0.667, 0.0128], ["N", 0.8334, 0.9997, 0.0131], ["N", 0.6555, 0.1595, 0.0151], ["N", 0.8274, 0.4962, 0.0149], ["N", 0.992, 0.8233, 0.0136], ["N", 0.9912, 0.3293, 0.0149], ["Ga", 0.1662, 0.6661, 0.0552], ["Ga", 0.332, 0.9998, 0.055], ["Ga", 0.1665, 0.166, 0.0554], ["Ga", 0.3323, 0.4994, 0.055], ["Ga", 0.5004, 0.8327, 0.0546], ["Ga", 0.4991, 0.3334, 0.0558], ["Ga", 0.6663, 0.6673, 0.0547], ["Ga", 0.8331, 0.9994, 0.055], ["Ga", 0.6652, 0.1657, 0.056], ["Ga", 0.8334, 0.5002, 0.0558], ["Ga", 0.999, 0.8317, 0.0552], ["Ga", 0.9993, 0.3333, 0.0558], ["N", 0.0, 0.5, 0.0688], ["N", 0.1667, 0.8333, 0.0688], ["N", 0.0, 0.0, 0.0688], ["N", 0.1667, 0.3333, 0.0688], ["N", 0.3333, 0.6667, 0.0688], ["N", 0.3333, 0.1667, 0.0688], ["N", 0.5, 0.5, 0.0688], ["N", 0.6667, 0.8333, 0.0688], ["N", 0.5, 0.0, 0.0688], ["N", 0.6667, 0.3333, 0.0688], ["N", 0.8333, 0.6667, 0.0688], ["N", 0.8333, 0.1667, 0.0688], ["Ga", 0.0, 0.5, 0.1104], ["Ga", 0.1667, 0.8333, 0.1104], ["Ga", 0.0, 0.0, 0.1104], ["Ga", 0.1667, 0.3333, 0.1104], ["Ga", 0.3333, 0.6667, 0.1104], ["Ga", 0.3333, 0.1667, 0.1104], ["Ga", 0.5, 0.5, 0.1104], ["Ga", 0.6667, 0.8333, 0.1104], ["Ga", 0.5, 0.0, 0.1104], ["Ga", 0.6667, 0.3333, 0.1104], ["Ga", 0.8333, 0.6667, 0.1104], ["Ga", 0.8333, 0.1667, 0.1104], ["N", 0.1667, 0.6667, 0.1241], ["N", 0.3333, 1.0, 0.1241], ["N", 0.1667, 0.1667, 0.1241], ["N", 0.3333, 0.5, 0.1241], ["N", 0.5, 0.8333, 0.1241], ["N", 0.5, 0.3333, 0.1241], ["N", 0.6667, 0.6667, 0.1241], ["N", 0.8333, 1.0, 0.1241], ["N", 0.6667, 0.1667, 0.1241], ["N", 0.8333, 0.5, 0.1241], ["N", 0.0, 0.8333, 0.1241], ["N", 1.0, 0.3333, 0.1241], ["Ga", 0.1667, 0.6667, 0.1657], ["Ga", 0.3333, 1.0, 0.1657], ["Ga", 0.1667, 0.1667, 0.1657], ["Ga", 0.3333, 0.5, 0.1657], ["Ga", 0.5, 0.8333, 0.1657], ["Ga", 0.5, 0.3333, 0.1657], ["Ga", 0.6667, 0.6667, 0.1657], ["Ga", 0.8333, 1.0, 0.1657], ["Ga", 0.6667, 0.1667, 0.1657], ["Ga", 0.8333, 0.5, 0.1657], ["Ga", 0.0, 0.8333, 0.1657], ["Ga", 1.0, 0.3333, 0.1657], ["N", 0.0, 0.5, 0.1793], ["N", 0.1667, 0.8333, 0.1793], ["N", 0.0, 0.0, 0.1793], ["N", 0.1667, 0.3333, 0.1793], ["N", 0.3333, 0.6667, 0.1793], ["N", 0.3333, 0.1667, 0.1793], ["N", 0.5, 0.5, 0.1793], ["N", 0.6667, 0.8333, 0.1793], ["N", 0.5, 0.0, 0.1793], ["N", 0.6667, 0.3333, 0.1793], ["N", 0.8333, 0.6667, 0.1793], ["N", 0.8333, 0.1667, 0.1793], ["Ga", 0.0, 0.5, 0.2209], ["Ga", 0.1667, 0.8333, 0.2209], ["Ga", 0.0, 0.0, 0.2209], ["Ga", 0.1667, 0.3333, 0.2209], ["Ga", 0.3333, 0.6667, 0.2209], ["Ga", 0.3333, 0.1667, 0.2209], ["Ga", 0.5, 0.5, 0.2209], ["Ga", 0.6667, 0.8333, 0.2209], ["Ga", 0.5, 0.0, 0.2209], ["Ga", 0.6667, 0.3333, 0.2209], ["Ga", 0.8333, 0.6667, 0.2209], ["Ga", 0.8333, 0.1667, 0.2209], ["N", 0.1667, 0.6667, 0.2345], ["N", 0.3333, 1.0, 0.2345], ["N", 0.1667, 0.1667, 0.2345], ["N", 0.3333, 0.5, 0.2345], ["N", 0.5, 0.8333, 0.2345], ["N", 0.5, 0.3333, 0.2345], ["N", 0.6667, 0.6667, 0.2345], ["N", 0.8333, 1.0, 0.2345], ["N", 0.6667, 0.1667, 0.2345], ["N", 0.8333, 0.5, 0.2345], ["N", 0.0, 0.8333, 0.2345], ["N", 1.0, 0.3333, 0.2345], ["H", 0.3333, 1.0, 0.2562], ["H", 0.1667, 0.1667, 0.2562], ["H", 0.3333, 0.5, 0.2562], ["H", 0.5, 0.8333, 0.2562], ["H", 0.6667, 0.6667, 0.2562], ["H", 0.6667, 0.1667, 0.2562], ["H", 0.8333, 0.5, 0.2562], ["H", 0.0, 0.8333, 0.2562], ["H", 1.0, 0.3333, 0.2562], ["Ga", 0.318, 0.8271, 0.651], ["O", 0.4751, 0.7133, 0.729], ["O", 0.5945, 0.1771, 0.9141], ["O", 0.0321, 0.421, 0.7943], ["La", 0.6948, 0.9466, 0.7399], ["O", 0.9849, 0.8128, 0.9072], ["O", 0.6197, 0.4866, 0.7423], ["O", 0.7991, 0.1675, 0.9632], ["O", 0.8435, 0.4949, 0.8917], ["O", 0.8452, 0.9813, 0.8876], ["La", 0.3079, 0.0157, 0.9294], ["Ga", 0.3637, 0.6623, 0.761], ["O", 0.047, 0.9732, 0.8492], ["O", 0.9429, 0.0745, 0.7537], ["Ga", 0.9929, 0.4542, 0.8904], ["O", 0.4209, 0.9992, 0.82], ["Ga", 0.4307, 0.1475, 0.7994], ["O", 0.6792, 0.3323, 0.6338], ["Ga", 0.1218, 0.4763, 0.6536], ["O", 0.4781, 0.0045, 0.9615], ["O", 0.1736, 0.841, 0.6344], ["O", 0.3794, 0.7111, 0.8267], ["O", 0.8405, 0.4469, 0.767], ["Ga", 0.5772, 0.1881, 0.7028], ["O", 0.1673, 0.2392, 0.7113], ["Ga", 0.9673, 0.7943, 0.9475], ["O", 0.6919, 0.9193, 0.689], ["O", 0.6568, 0.9472, 0.8331], ["O", 0.8487, 0.6553, 0.7975], ["O", 0.0594, 0.9453, 0.7979], ["Ga", 0.5369, 0.3445, 0.653], ["O", 0.3273, 0.4875, 0.771], ["Ga", 0.6689, 0.0048, 0.6555], ["O", 0.4166, 0.3655, 0.6825], ["La", 0.3091, 0.9343, 0.7377], ["Ga", 0.0794, 0.3385, 0.707], ["O", 0.482, 0.6569, 0.6696], ["O", 0.9722, 0.3439, 0.6781], ["O", 0.0766, 0.4831, 0.8545], ["Ga", 0.9716, 0.23, 0.7753], ["O", 0.4571, 0.5039, 0.8398], ["O", 0.0517, 0.8754, 0.6837], ["O", 0.6145, 0.2818, 0.7994], ["Ga", 0.8386, 0.659, 0.8868], ["O", 0.0118, 0.3483, 0.7416], ["O", 0.387, 0.1147, 0.7039], ["Ga", 0.9664, 0.7946, 0.8247], ["O", 0.6557, 0.3233, 0.9643], ["O", 0.6134, 0.1396, 0.7383], ["O", 0.6578, 0.37, 0.6869], ["Ga", 0.3787, 0.6855, 0.6966], ["O", 0.1374, 0.6142, 0.908], ["Ga", 0.6741, 0.7634, 0.6688], ["O", 0.3152, 0.6656, 0.9606], ["O", 0.0609, 0.7079, 0.8363], ["Ga", 0.1443, 0.6277, 0.9465], ["O", 0.8134, 0.6441, 0.9602], ["La", 0.3725, 0.3351, 0.7398], ["La", 0.8839, 0.4756, 0.8245], ["Ga", 0.9381, 0.7912, 0.714], ["O", 0.3334, 0.2026, 0.8236], ["O", 0.781, 0.2627, 0.8516], ["O", 0.892, 0.6117, 0.7252], ["O", 0.1968, 0.6663, 0.7533], ["Ga", 0.3051, 0.341, 0.9495], ["O", 0.3274, 0.4149, 0.9135], ["Ga", 0.1417, 0.1051, 0.8216], ["O", 0.6695, 0.6309, 0.9019], ["O", 0.8224, 0.7944, 0.7472], ["O", 0.3318, 0.8201, 0.6898], ["O", 0.8427, 0.6823, 0.6345], ["Ga", 0.6415, 0.1613, 0.9502], ["O", 0.3521, 0.1364, 0.7648], ["Ga", 0.3778, 0.4736, 0.6584], ["La", 0.6025, 0.7267, 0.8563], ["La", 0.6209, 0.4191, 0.9241], ["O", 0.6908, 0.8593, 0.6355], ["O", 0.76, 0.6941, 0.6907], ["O", 0.276, 0.6503, 0.6361], ["La", 0.2515, 0.7468, 0.865], ["O", 0.4918, 0.9585, 0.6364], ["O", 0.5199, 0.4885, 0.6338], ["Ga", 0.8148, 0.3043, 0.6543], ["O", 0.4796, 0.4909, 0.9611], ["Ga", 0.3909, 0.3336, 0.8548], ["O", 0.3417, 0.199, 0.9599], ["O", 0.8119, 0.1538, 0.634], ["Ga", 0.7934, 0.6009, 0.7614], ["O", 0.0359, 0.0023, 0.635], ["O", 0.9896, 0.492, 0.9619], ["O", 0.0585, 0.2031, 0.8081], ["Ga", 0.988, 0.9433, 0.7631], ["O", 0.1312, 0.2911, 0.9623], ["La", 0.2388, 0.4654, 0.8204], ["O", 0.4861, 0.851, 0.7731], ["O", 0.2284, 0.5068, 0.6889], ["Ga", 0.4966, 0.8878, 0.8115], ["Ga", 0.0296, 0.506, 0.7596], ["O", 0.1299, 0.1167, 0.9092], ["O", 0.1987, 0.2808, 0.8579], ["Ga", 0.001, 0.8261, 0.647], ["Ga", 0.0067, 0.9698, 0.8865], ["O", 0.4879, 0.2979, 0.8803], ["La", 0.5469, 0.1343, 0.8659], ["O", 0.9937, 0.2885, 0.8999], ["O", 0.4634, 0.755, 0.888], ["O", 0.0058, 0.9659, 0.9614], ["La", 0.2077, 0.1233, 0.6736], ["O", 0.6871, 0.8615, 0.9582], ["O", 0.1394, 0.8014, 0.9584], ["O", 0.7816, 0.148, 0.7818], ["O", 0.9726, 0.4692, 0.6343], ["O", 0.8199, 0.7162, 0.8517], ["Ga", 0.7125, 0.5258, 0.7075], ["Ga", 0.1647, 0.2939, 0.8957], ["La", 0.8743, 0.1317, 0.8473], ["O", 0.3759, 0.1888, 0.6367], ["O", 0.678, 0.1523, 0.6776], ["O", 0.3317, 0.9637, 0.8858], ["La", 0.904, 0.0789, 0.9361], ["Ga", 0.7062, 0.2544, 0.7697], ["O", 0.0953, 0.9125, 0.7375], ["La", 0.5061, 0.6937, 0.9307], ["O", 0.2034, 0.3702, 0.6384]]}, "structure_after_r2scan": {"lattice_angstrom": [[9.567, 5.524, 0.0], [-9.567, 5.524, 0.0], [0.0, 0.0, 47.031]], "sites_fractional": [["Ga", 0.9985, 0.5009, 0.5954], ["Ga", 0.1705, 0.8363, 0.5944], ["Ga", 0.0072, 0.0052, 0.5969], ["Ga", 0.1758, 0.3391, 0.5978], ["Ga", 0.3311, 0.667, 0.5969], ["Ga", 0.3432, 0.1716, 0.5981], ["Ga", 0.5084, 0.5025, 0.5947], ["Ga", 0.6727, 0.8355, 0.5969], ["Ga", 0.5045, 0.9999, 0.5968], ["Ga", 0.6718, 0.3345, 0.5949], ["Ga", 0.8368, 0.6688, 0.5963], ["Ga", 0.837, 0.1663, 0.5954], ["N", 0.1666, 0.6669, 0.5822], ["N", 0.3398, 0.0038, 0.5833], ["N", 0.176, 0.1737, 0.5841], ["N", 0.3394, 0.5049, 0.5835], ["N", 0.5016, 0.8313, 0.5835], ["N", 0.5054, 0.3348, 0.5819], ["N", 0.6718, 0.6709, 0.5824], ["N", 0.8393, 0.0016, 0.5827], ["N", 0.6687, 0.1653, 0.5824], ["N", 0.8353, 0.5024, 0.5818], ["N", 0.0047, 0.8373, 0.5822], ["N", 0.0067, 0.3348, 0.5835], ["Ga", 0.1665, 0.6665, 0.541], ["Ga", 0.3348, 0.0013, 0.5416], ["Ga", 0.1682, 0.1679, 0.5421], ["Ga", 0.3338, 0.5007, 0.5416], ["Ga", 0.5002, 0.8328, 0.5418], ["Ga", 0.5003, 0.3329, 0.541], ["Ga", 0.6677, 0.6678, 0.5413], ["Ga", 0.8343, 0.9999, 0.5414], ["Ga", 0.6664, 0.1661, 0.5412], ["Ga", 0.8335, 0.5007, 0.5409], ["Ga", 0.0002, 0.8338, 0.5412], ["Ga", 0.0013, 0.3333, 0.5417], ["N", 0.0, 0.5, 0.5277], ["N", 0.1667, 0.8333, 0.5277], ["N", 0.0, 0.0, 0.5277], ["N", 0.1667, 0.3333, 0.5277], ["N", 0.3333, 0.6667, 0.5277], ["N", 0.3333, 0.1667, 0.5277], ["N", 0.5, 0.5, 0.5277], ["N", 0.6667, 0.8333, 0.5277], ["N", 0.5, 0.0, 0.5277], ["N", 0.6667, 0.3333, 0.5277], ["N", 0.8333, 0.6667, 0.5277], ["N", 0.8333, 0.1667, 0.5277], ["Ga", 0.0, 0.5, 0.4861], ["Ga", 0.1667, 0.8333, 0.4861], ["Ga", 0.0, 0.0, 0.4861], ["Ga", 0.1667, 0.3333, 0.4861], ["Ga", 0.3333, 0.6667, 0.4861], ["Ga", 0.3333, 0.1667, 0.4861], ["Ga", 0.5, 0.5, 0.4861], ["Ga", 0.6667, 0.8333, 0.4861], ["Ga", 0.5, 0.0, 0.4861], ["Ga", 0.6667, 0.3333, 0.4861], ["Ga", 0.8333, 0.6667, 0.4861], ["Ga", 0.8333, 0.1667, 0.4861], ["N", 0.1667, 0.6667, 0.4725], ["N", 0.3333, 1.0, 0.4725], ["N", 0.1667, 0.1667, 0.4725], ["N", 0.3333, 0.5, 0.4725], ["N", 0.5, 0.8333, 0.4725], ["N", 0.5, 0.3333, 0.4725], ["N", 0.6667, 0.6667, 0.4725], ["N", 0.8333, 1.0, 0.4725], ["N", 0.6667, 0.1667, 0.4725], ["N", 0.8333, 0.5, 0.4725], ["N", 0.0, 0.8333, 0.4725], ["N", 1.0, 0.3333, 0.4725], ["Ga", 0.1667, 0.6667, 0.4309], ["Ga", 0.3333, 1.0, 0.4309], ["Ga", 0.1667, 0.1667, 0.4309], ["Ga", 0.3333, 0.5, 0.4309], ["Ga", 0.5, 0.8333, 0.4309], ["Ga", 0.5, 0.3333, 0.4309], ["Ga", 0.6667, 0.6667, 0.4309], ["Ga", 0.8333, 1.0, 0.4309], ["Ga", 0.6667, 0.1667, 0.4309], ["Ga", 0.8333, 0.5, 0.4309], ["Ga", 0.0, 0.8333, 0.4309], ["Ga", 1.0, 0.3333, 0.4309], ["N", 0.0, 0.5, 0.4173], ["N", 0.1667, 0.8333, 0.4173], ["N", 0.0, 0.0, 0.4173], ["N", 0.1667, 0.3333, 0.4173], ["N", 0.3333, 0.6667, 0.4173], ["N", 0.3333, 0.1667, 0.4173], ["N", 0.5, 0.5, 0.4173], ["N", 0.6667, 0.8333, 0.4173], ["N", 0.5, 0.0, 0.4173], ["N", 0.6667, 0.3333, 0.4173], ["N", 0.8333, 0.6667, 0.4173], ["N", 0.8333, 0.1667, 0.4173], ["Ga", 0.0, 0.5, 0.3757], ["Ga", 0.1667, 0.8333, 0.3757], ["Ga", 0.0, 0.0, 0.3757], ["Ga", 0.1667, 0.3333, 0.3757], ["Ga", 0.3333, 0.6667, 0.3757], ["Ga", 0.3333, 0.1667, 0.3757], ["Ga", 0.5, 0.5, 0.3757], ["Ga", 0.6667, 0.8333, 0.3757], ["Ga", 0.5, 0.0, 0.3757], ["Ga", 0.6667, 0.3333, 0.3757], ["Ga", 0.8333, 0.6667, 0.3757], ["Ga", 0.8333, 0.1667, 0.3757], ["N", 0.1667, 0.6667, 0.3621], ["N", 0.3333, 1.0, 0.3621], ["N", 0.1667, 0.1667, 0.3621], ["N", 0.3333, 0.5, 0.3621], ["N", 0.5, 0.8333, 0.3621], ["N", 0.5, 0.3333, 0.3621], ["N", 0.6667, 0.6667, 0.3621], ["N", 0.8333, 1.0, 0.3621], ["N", 0.6667, 0.1667, 0.3621], ["N", 0.8333, 0.5, 0.3621], ["N", 0.0, 0.8333, 0.3621], ["N", 1.0, 0.3333, 0.3621], ["H", 0.3333, 1.0, 0.3404], ["H", 0.1667, 0.1667, 0.3404], ["H", 0.3333, 0.5, 0.3404], ["H", 0.5, 0.8333, 0.3404], ["H", 0.6667, 0.6667, 0.3404], ["H", 0.6667, 0.1667, 0.3404], ["H", 0.8333, 0.5, 0.3404], ["H", 0.0, 0.8333, 0.3404], ["H", 1.0, 0.3333, 0.3404], ["Ga", 0.9924, 0.4956, 0.9999], ["Ga", 0.1607, 0.8275, 0.0003], ["Ga", 0.0005, 0.9953, 0.0009], ["Ga", 0.1543, 0.327, 0.001], ["Ga", 0.329, 0.6639, 0.0001], ["Ga", 0.3325, 0.1707, 0.9998], ["Ga", 0.4973, 0.5004, 0.0007], ["Ga", 0.67, 0.8388, 0.997], ["Ga", 0.4913, 0.9941, 0.0005], ["Ga", 0.6623, 0.3328, 0.0027], ["Ga", 0.8242, 0.6578, 0.9994], ["Ga", 0.8255, 0.1672, 0.002], ["N", 0.1633, 0.6646, 0.0139], ["N", 0.3251, 0.9983, 0.0128], ["N", 0.1641, 0.1637, 0.0141], ["N", 0.3264, 0.4958, 0.0133], ["N", 0.4989, 0.8308, 0.0128], ["N", 0.496, 0.3343, 0.0147], ["N", 0.6636, 0.6689, 0.0128], ["N", 0.8349, 0.002, 0.0131], ["N", 0.6571, 0.1616, 0.015], ["N", 0.8293, 0.4981, 0.0147], ["N", 0.994, 0.8254, 0.0136], ["N", 0.9929, 0.3312, 0.0147], ["Ga", 0.1663, 0.6664, 0.0551], ["Ga", 0.3321, 0.0, 0.0549], ["Ga", 0.1666, 0.1663, 0.0553], ["Ga", 0.3324, 0.4995, 0.0549], ["Ga", 0.5005, 0.8329, 0.0545], ["Ga", 0.4992, 0.3335, 0.0557], ["Ga", 0.6666, 0.6675, 0.0545], ["Ga", 0.8333, 0.9998, 0.0548], ["Ga", 0.6654, 0.1659, 0.0559], ["Ga", 0.8335, 0.5005, 0.0555], ["Ga", 0.9991, 0.8318, 0.0551], ["Ga", 0.9994, 0.3335, 0.0556], ["N", 0.0, 0.5, 0.0688], ["N", 0.1667, 0.8333, 0.0688], ["N", 0.0, 0.0, 0.0688], ["N", 0.1667, 0.3333, 0.0688], ["N", 0.3333, 0.6667, 0.0688], ["N", 0.3333, 0.1667, 0.0688], ["N", 0.5, 0.5, 0.0688], ["N", 0.6667, 0.8333, 0.0688], ["N", 0.5, 0.0, 0.0688], ["N", 0.6667, 0.3333, 0.0688], ["N", 0.8333, 0.6667, 0.0688], ["N", 0.8333, 0.1667, 0.0688], ["Ga", 0.0, 0.5, 0.1104], ["Ga", 0.1667, 0.8333, 0.1104], ["Ga", 0.0, 0.0, 0.1104], ["Ga", 0.1667, 0.3333, 0.1104], ["Ga", 0.3333, 0.6667, 0.1104], ["Ga", 0.3333, 0.1667, 0.1104], ["Ga", 0.5, 0.5, 0.1104], ["Ga", 0.6667, 0.8333, 0.1104], ["Ga", 0.5, 0.0, 0.1104], ["Ga", 0.6667, 0.3333, 0.1104], ["Ga", 0.8333, 0.6667, 0.1104], ["Ga", 0.8333, 0.1667, 0.1104], ["N", 0.1667, 0.6667, 0.1241], ["N", 0.3333, 1.0, 0.1241], ["N", 0.1667, 0.1667, 0.1241], ["N", 0.3333, 0.5, 0.1241], ["N", 0.5, 0.8333, 0.1241], ["N", 0.5, 0.3333, 0.1241], ["N", 0.6667, 0.6667, 0.1241], ["N", 0.8333, 1.0, 0.1241], ["N", 0.6667, 0.1667, 0.1241], ["N", 0.8333, 0.5, 0.1241], ["N", 0.0, 0.8333, 0.1241], ["N", 1.0, 0.3333, 0.1241], ["Ga", 0.1667, 0.6667, 0.1657], ["Ga", 0.3333, 1.0, 0.1657], ["Ga", 0.1667, 0.1667, 0.1657], ["Ga", 0.3333, 0.5, 0.1657], ["Ga", 0.5, 0.8333, 0.1657], ["Ga", 0.5, 0.3333, 0.1657], ["Ga", 0.6667, 0.6667, 0.1657], ["Ga", 0.8333, 1.0, 0.1657], ["Ga", 0.6667, 0.1667, 0.1657], ["Ga", 0.8333, 0.5, 0.1657], ["Ga", 0.0, 0.8333, 0.1657], ["Ga", 1.0, 0.3333, 0.1657], ["N", 0.0, 0.5, 0.1793], ["N", 0.1667, 0.8333, 0.1793], ["N", 0.0, 0.0, 0.1793], ["N", 0.1667, 0.3333, 0.1793], ["N", 0.3333, 0.6667, 0.1793], ["N", 0.3333, 0.1667, 0.1793], ["N", 0.5, 0.5, 0.1793], ["N", 0.6667, 0.8333, 0.1793], ["N", 0.5, 0.0, 0.1793], ["N", 0.6667, 0.3333, 0.1793], ["N", 0.8333, 0.6667, 0.1793], ["N", 0.8333, 0.1667, 0.1793], ["Ga", 0.0, 0.5, 0.2209], ["Ga", 0.1667, 0.8333, 0.2209], ["Ga", 0.0, 0.0, 0.2209], ["Ga", 0.1667, 0.3333, 0.2209], ["Ga", 0.3333, 0.6667, 0.2209], ["Ga", 0.3333, 0.1667, 0.2209], ["Ga", 0.5, 0.5, 0.2209], ["Ga", 0.6667, 0.8333, 0.2209], ["Ga", 0.5, 0.0, 0.2209], ["Ga", 0.6667, 0.3333, 0.2209], ["Ga", 0.8333, 0.6667, 0.2209], ["Ga", 0.8333, 0.1667, 0.2209], ["N", 0.1667, 0.6667, 0.2345], ["N", 0.3333, 1.0, 0.2345], ["N", 0.1667, 0.1667, 0.2345], ["N", 0.3333, 0.5, 0.2345], ["N", 0.5, 0.8333, 0.2345], ["N", 0.5, 0.3333, 0.2345], ["N", 0.6667, 0.6667, 0.2345], ["N", 0.8333, 1.0, 0.2345], ["N", 0.6667, 0.1667, 0.2345], ["N", 0.8333, 0.5, 0.2345], ["N", 0.0, 0.8333, 0.2345], ["N", 1.0, 0.3333, 0.2345], ["H", 0.3333, 1.0, 0.2562], ["H", 0.1667, 0.1667, 0.2562], ["H", 0.3333, 0.5, 0.2562], ["H", 0.5, 0.8333, 0.2562], ["H", 0.6667, 0.6667, 0.2562], ["H", 0.6667, 0.1667, 0.2562], ["H", 0.8333, 0.5, 0.2562], ["H", 0.0, 0.8333, 0.2562], ["H", 1.0, 0.3333, 0.2562], ["Ga", 0.3228, 0.8341, 0.6512], ["O", 0.482, 0.7281, 0.7292], ["O", 0.5917, 0.1798, 0.914], ["O", 0.0397, 0.4364, 0.7946], ["La", 0.7039, 0.9617, 0.74], ["O", 0.989, 0.8231, 0.9071], ["O", 0.628, 0.5011, 0.742], ["O", 0.8009, 0.171, 0.9629], ["O", 0.8499, 0.5075, 0.8917], ["O", 0.8509, 0.9925, 0.8877], ["La", 0.3142, 0.022, 0.9287], ["Ga", 0.3732, 0.679, 0.7615], ["O", 0.0514, 0.9884, 0.8488], ["O", 0.9488, 0.0883, 0.7542], ["Ga", 0.9973, 0.4641, 0.89], ["O", 0.4268, 0.0149, 0.8192], ["Ga", 0.4392, 0.1656, 0.7991], ["O", 0.6817, 0.3377, 0.634], ["Ga", 0.1257, 0.4836, 0.654], ["O", 0.4802, 0.007, 0.9615], ["O", 0.1769, 0.8448, 0.6344], ["O", 0.3878, 0.7272, 0.8263], ["O", 0.8484, 0.4623, 0.7674], ["Ga", 0.583, 0.1994, 0.7029], ["O", 0.1713, 0.2492, 0.7115], ["Ga", 0.972, 0.8007, 0.9471], ["O", 0.6984, 0.9297, 0.6891], ["O", 0.6611, 0.9676, 0.8349], ["O", 0.8562, 0.6721, 0.7974], ["O", 0.0701, 0.9604, 0.7976], ["Ga", 0.5399, 0.3512, 0.6533], ["O", 0.3363, 0.5034, 0.7711], ["Ga", 0.6727, 0.0131, 0.6557], ["O", 0.4194, 0.3729, 0.6823], ["La", 0.3166, 0.9471, 0.7379], ["Ga", 0.0845, 0.3495, 0.7075], ["O", 0.4876, 0.6625, 0.6707], ["O", 0.9756, 0.3505, 0.6783], ["O", 0.0819, 0.4934, 0.8542], ["Ga", 0.979, 0.2454, 0.7757], ["O", 0.4665, 0.5207, 0.8398], ["O", 0.0594, 0.8833, 0.6836], ["O", 0.624, 0.2975, 0.7998], ["Ga", 0.8422, 0.6702, 0.8867], ["O", 0.0192, 0.3635, 0.7419], ["O", 0.3924, 0.1226, 0.7032], ["Ga", 0.9733, 0.8102, 0.8246], ["O", 0.6563, 0.3255, 0.9642], ["O", 0.6201, 0.1538, 0.7385], ["O", 0.6627, 0.3808, 0.6871], ["Ga", 0.3835, 0.6946, 0.697], ["O", 0.1422, 0.6235, 0.9078], ["Ga", 0.6792, 0.7731, 0.6693], ["O", 0.3178, 0.6678, 0.9607], ["O", 0.065, 0.7214, 0.8369], ["Ga", 0.1484, 0.6339, 0.9464], ["O", 0.8191, 0.6486, 0.9598], ["La", 0.3803, 0.3524, 0.7398], ["La", 0.8891, 0.4902, 0.8244], ["Ga", 0.9465, 0.8042, 0.7142], ["O", 0.3422, 0.2187, 0.8237], ["O", 0.7893, 0.2795, 0.8526], ["O", 0.9004, 0.6247, 0.7252], ["O", 0.2059, 0.6825, 0.7539], ["Ga", 0.3085, 0.3444, 0.9494], ["O", 0.3326, 0.4218, 0.9138], ["Ga", 0.1503, 0.12, 0.8215], ["O", 0.6732, 0.6403, 0.902], ["O", 0.8318, 0.8088, 0.7472], ["O", 0.3384, 0.8299, 0.6898], ["O", 0.8478, 0.6866, 0.6346], ["Ga", 0.6421, 0.1638, 0.9499], ["O", 0.3607, 0.1543, 0.7645], ["Ga", 0.383, 0.482, 0.6581], ["La", 0.6103, 0.7439, 0.8563], ["La", 0.6296, 0.4273, 0.9237], ["O", 0.6919, 0.865, 0.6356], ["O", 0.7695, 0.7063, 0.6904], ["O", 0.2815, 0.6571, 0.6362], ["La", 0.2567, 0.7561, 0.8647], ["O", 0.4959, 0.9657, 0.6364], ["O", 0.5237, 0.495, 0.6336], ["Ga", 0.8192, 0.3117, 0.6544], ["O", 0.4836, 0.4933, 0.9611], ["Ga", 0.401, 0.3503, 0.8548], ["O", 0.3417, 0.2005, 0.96], ["O", 0.8158, 0.1607, 0.6341], ["Ga", 0.8009, 0.6152, 0.7614], ["O", 0.038, 0.0061, 0.6352], ["O", 0.9942, 0.4968, 0.9617], ["O", 0.0672, 0.2186, 0.8081], ["Ga", 0.9976, 0.959, 0.763], ["O", 0.1349, 0.2959, 0.9622], ["La", 0.2463, 0.4788, 0.8204], ["O", 0.498, 0.8673, 0.7734], ["O", 0.2309, 0.5176, 0.6895], ["Ga", 0.5052, 0.9053, 0.8116], ["Ga", 0.038, 0.5217, 0.7598], ["O", 0.1348, 0.1266, 0.9089], ["O", 0.2082, 0.2956, 0.8578], ["Ga", 0.0055, 0.831, 0.6473], ["Ga", 0.0121, 0.9798, 0.8861], ["O", 0.5, 0.3135, 0.8795], ["La", 0.552, 0.1456, 0.8646], ["O", 0.9994, 0.2986, 0.8994], ["O", 0.4682, 0.7638, 0.8885], ["O", 0.0067, 0.9701, 0.9616], ["La", 0.2107, 0.1307, 0.6742], ["O", 0.6895, 0.8645, 0.9583], ["O", 0.1436, 0.807, 0.9584], ["O", 0.7891, 0.1635, 0.7822], ["O", 0.9772, 0.4759, 0.6343], ["O", 0.8258, 0.7304, 0.8518], ["Ga", 0.7218, 0.5383, 0.7074], ["Ga", 0.1705, 0.3039, 0.8955], ["La", 0.8851, 0.1507, 0.8479], ["O", 0.3779, 0.1956, 0.6368], ["O", 0.6823, 0.1611, 0.6777], ["O", 0.3355, 0.973, 0.885], ["La", 0.9088, 0.0852, 0.9359], ["Ga", 0.7141, 0.2693, 0.7698], ["O", 0.1042, 0.9281, 0.7373], ["La", 0.509, 0.696, 0.9306], ["O", 0.2073, 0.3779, 0.6385]]}, "definitions": "The barrier for holes is the channel's valence edge less the insulator's, and that for electrons is the insulator's conduction edge less the channel's. By our own rule, the glass's valence edge passes over one filled level for every 20 anions, which in oxides usually puts it 0.2 to 0.7 eV under the highest, and with nitrogen can put it further. Its conduction edge passes over up to as many empty levels that are spread over fewer than ten atoms.", "run_times": ["r²SCAN and HSE06 on the channel's crystal (4 atoms): 11 s on 16 vCPUs (Intel Xeon).", "melt, quench and vibrations of the glass with PET-MAD, 6 runs (110 atoms): 2,266 to 2,457 s each on 4 vCPUs (AMD EPYC).", "r²SCAN relaxation of the glass in the DFT code, 6 runs (110 atoms): 172 to 294 s each on 16 vCPUs (AMD EPYC, Intel Xeon).", "levels of the glass in the DFT code, once with HSE06 and twice with dielectric-dependent PBE0, 6 runs (110 atoms): 344 to 837 s each on 16 vCPUs (AMD EPYC, Intel Xeon).", "melt and quench of the insulator on the channel with PET-MAD, 10 runs (292 atoms): 1,285 to 3,091 s each on 16 vCPUs (AMD EPYC).", "r²SCAN relaxation of the stack in the DFT code, 10 runs (382 atoms): 382 to 869 s each on 16 vCPUs (Intel Xeon)."]}